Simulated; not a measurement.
{"formula": "AgHfO(AsO4)", "space_group": "C2/c", "property": "point defect", "of": {"defect": "O vacancy", "site": ["O", "4e", 0, 0.0709, 0.25]}, "method": {"name": "DD-RSH-CAM supercell at one k-point, with the atoms held where r²SCAN left them after a search in PBEsol, and corrected for its size", "program": "VASP 6.6.1, with our DFT code for the band gap and the permittivities, and pydefect 0.10.1 for the correction", "known_error": "Seven anion vacancies' levels were 0.2 eV from measured ones on average."}, "notes": ["Charges from +2 to 0 were calculated, in a supercell of 80 atoms whose images lie 10.7 Å apart. There, at one mean-value k-point, away from Γ, VASP relaxed nine defect structures with PBEsol, and then, with r²SCAN, the best at each charge that the defect held. A relaxation stops, often at its first step in the second functional, once it is predicted to gain under 4 meV more in the first or 8 meV in the second, and that gain is counted. One that runs out of steps may have up to 50 meV left. The size correction (after Kumagai and Oba) uses a static permittivity of 11.1 to 19.3 by axis. Of three sites it is on the one that is lowest at a charge of +2, by 0.45 and 0.46 eV in PBEsol. Its other charges were started only there, and on another site its levels may differ.", "Only the nearest neighbours are listed, so longer bonds may be left out.", "The remaining notes are on the crystal's structure and ground state.", "r²SCAN puts Cu's and Ag's filled d levels too high, so such a compound's gap is typically 0.8 to 1.5 eV too narrow, and can close."], "caution": "Some of these results are doubtful; see the notes after them.", "values": {"host_band_gap_eV": 5.37, "stable_charges": [2, 1, 0], "further_charges_may_be_stable": true, "transition_levels": [{"charges": "+2/+1", "above_valence_band_eV": 3.94, "below_conduction_band_eV": 1.43}, {"charges": "+1/0", "above_valence_band_eV": 4.05, "below_conduction_band_eV": 1.33}]}, "structure": {"cell": {"a": 7.156, "b": 8.985, "c": 7.628, "beta": 115.67}, "sites": [["Ag", "4e", 0, 0.3226, 0.25], ["Hf", "4a", 0, 0, 0], ["As", "4e", 0, 0.6762, 0.25], ["O", "4e", 0, 0.0709, 0.25], ["O", "8f", 0.0878, 0.2169, 0.6196], ["O", "8f", 0.1858, 0.4387, 0.9025]], "relaxed_in": "r²SCAN", "starting_structure": "a calculated one from the Alexandria database"}, "ground_state": {"method": "r²SCAN", "program": "our DFT code", "energy_above_hull_meV_per_atom": 22, "magnetic_order": "none"}, "notes_on_the_results": {"notes": ["The perfect crystal gains by a distortion that a defect or a carrier set off in another calculation, so it is probably unstable at 0 K, and these numbers are for the undistorted form.", "VASP then ran DD-RSH-CAM on three of the defect's structures and on the perfect cell, with the atoms held. Those are the states that were stable in r²SCAN or might become so, and the hybrid hasn't tested any other charge. The valence-band top is the perfect cell's highest level, moved by r²SCAN's step from its k-point to the true top, and the gap of 5.4 eV is DD-RSH-CAM's by our DFT code. These values leave out spin–orbit coupling, which narrows the ground state's gap by 0.05 eV. DD-RSH-CAM's share of exact exchange falls from 100% at short range to 26% at long range, which is the inverse of the crystal's electronic permittivity, and is half way between at 0.3 Å. Where a band edge is made of d levels whose shell isn't full, DD-RSH-CAM's gap can be far too wide: by 1 to 3 eV in the monoxides from MnO to NiO (Liu et al., 2020, J. Phys.: Condens. Matter 32, 015502). In our tests it is 0.7 eV too wide in TiO₂, whose shell is empty, and in LiCoO₂, whose cobalt has no moment, it is 6.5 eV where HSE06 gives 4.2.", "As the Fermi level rises through the gap, the defect's charge goes from +2 to +1, then 0. (+2/+1) lies 3.94 eV above the valence-band top and 1.43 eV below the conduction-band bottom. (+1/0) lies 4.05 eV above the valence-band top and 1.33 eV below the conduction-band bottom. No negative state was found to be stable in the gap.", "Counting from the valence-band top, the study from r²SCAN's energies, in HSE06's gap of 3.7 eV, has (+2/+1) at 2.56 eV; (+1/0) at 2.67 eV. That puts (+2/+1) 1.16 eV and (+1/0) 1.05 eV below HSE06's conduction-band bottom.", "At a charge of +2, its 2 nearest Hf (at first 2.01 Å away) move about 0.35 Å outwards, and its nearest Ag (at first 2.26 Å away) moves about 0.1 Å inwards. At a charge of +1, with one unpaired electron and 39% of the atoms' spin on one Ag, its 2 nearest Hf (at first 2.01 Å away) move about 0.2 Å outwards, and its nearest Ag (at first 2.26 Å away) moves about 0.65 Å inwards. At a charge of 0, one Ag atom nearby moves 1.0 Å towards the site, and then has 6 O at 2.71 to 3.25 Å and 2 Hf at 2.81 Å.", "At a charge of +1, DD-RSH-CAM leaves a force of 1.0 eV/Å, net of any in the perfect cell, on an atom, so that state might gain up to some tenths of an eV by relaxing.", "No run was made at a negative charge, since the search stops where PBEsol shows no level of the defect's own for more electrons, so such a state isn't ruled out.", "The charge +1 is stable by only 0.05 eV, which is within this method's error, so it may not be stable at all."]}, "run_times": {"this_property": ["Our DFT code, r²SCAN DFPT permittivity and Born charges with their ground state (16 atoms, 84 k-points, further k-points of its own for the field's response): 22 s on 16 vCPUs (AMD EPYC).", "Our DFT code, RPA@r²SCAN dielectric matrix at one q-point with its ground state (16 atoms, 3 k-points, 922 empty bands, 150 eV screening cutoff): 22 s on 16 vCPUs (Intel Xeon).", "Our DFT code, DD-RSH-CAM single point (16 atoms, 45 k-points): 95 s on 16 vCPUs (Intel Xeon).", "Our DFT code, r²SCAN single point (16 atoms, 45 k-points): 16 s on 4 vCPUs (Intel Xeon).", "Our DFT code, HSE06 single point (16 atoms, 45 k-points): 82 s on 16 vCPUs (Intel Xeon).", "Our DFT code, r²SCAN single point with band energies (16 atoms, 100 k-points, bands at 4 k-points): 27 s on 4 vCPUs (Intel Xeon).", "Our DFT code, r²SCAN DFPT Γ-point phonons, permittivity and Born charges with their ground state (16 atoms, 84 k-points, further k-points of its own for the field's response): 2.4 min on 16 vCPUs (Intel Xeon).", "pydefect, finite-size charge corrections, 11 runs: 1 to 4 s each on 4 vCPUs, summing to 28 s.", "Its runs, timed or not, include those on the perfect crystal, and the semilocal search for the defect's structures."]}}